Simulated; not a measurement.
{"material": "amorphous Zr₅₅Ta₂₁Al₁₇Lu₇ oxide", "nominal_atomic_percent": {"Al": 5.7, "Lu": 2.35, "O": 66.5, "Ta": 7.04, "Zr": 18.43}, "how_its_cells_were_made": "The learned potential PET-MAD-S 1.6 cooled 6 melts of about 100 atoms (starting temperature 3500 to 4000 K) at 78 to 89 K/ps, with its pressure corrected to DFT's, to 45% of their starting temperature, and then to 300 K in a few ps. VASP, in r²SCAN+rVV10 without spin, then relaxed each glass's atoms and volume at 0 K. Springs kept the hot anions from pairing. So fast a quench leaves more disorder than a real glass has, and the composition may really crystallise or unmix.", "cell": "Number 5 of 6. One cell's values scatter about the glass's.", "atoms_in_the_cell": {"Al": 6, "Lu": 3, "O": 67, "Ta": 7, "Zr": 18}, "structure": {"method": "A learned potential's quench, last relaxed in r²SCAN+rVV10 by our DFT code.", "cubic_cell_side_angstrom": 10.841, "positions_angstrom": {"Al": [[8.4, 3.92, 1.14], [4.34, 10.6, 9.83], [8.58, 8.8, 6.55], [4.63, 5.9, 4.2], [4.65, 4.45, 6.56], [2.72, 1.42, 0.3]], "Lu": [[7.45, 8.93, 9.77], [10.06, 7.08, 8.64], [3.67, 3.45, 9.2]], "O": [[2.76, 1.21, 6.13], [0.64, 0.98, 3.51], [5.46, 4.56, 9.97], [5.55, 0.21, 5.41], [8.2, 4.72, 5.47], [5.87, 8.38, 3.32], [3.33, 9.02, 6.46], [10.13, 8.07, 5.89], [5.96, 2.74, 5.27], [8.23, 7.0, 7.32], [5.06, 6.99, 5.54], [3.55, 5.38, 7.69], [6.32, 5.5, 3.78], [4.92, 0.02, 8.02], [8.23, 1.89, 4.42], [3.79, 0.07, 0.75], [3.87, 4.57, 4.99], [9.11, 10.01, 3.22], [1.44, 7.21, 7.91], [5.37, 7.34, 1.11], [3.2, 6.48, 10.21], [3.13, 8.57, 1.51], [1.05, 3.5, 2.91], [5.68, 7.39, 8.83], [6.12, 2.02, 9.14], [10.69, 5.68, 10.37], [10.5, 5.09, 7.85], [3.36, 6.64, 3.29], [9.08, 10.41, 5.77], [8.98, 9.44, 8.17], [8.19, 7.32, 4.05], [7.12, 5.17, 1.08], [5.72, 9.83, 10.52], [1.25, 4.07, 5.41], [5.95, 3.02, 2.74], [1.63, 6.13, 1.54], [8.34, 3.95, 9.39], [1.37, 0.63, 1.23], [7.95, 1.32, 7.62], [6.21, 0.31, 2.39], [7.48, 8.96, 1.24], [8.25, 0.28, 10.42], [6.21, 5.13, 7.1], [4.5, 2.91, 7.37], [10.02, 1.88, 8.96], [9.48, 1.41, 2.19], [8.18, 6.94, 9.89], [10.68, 1.48, 5.85], [9.25, 7.06, 1.74], [3.04, 1.13, 9.37], [10.73, 8.31, 10.29], [1.86, 6.58, 5.47], [3.21, 1.94, 3.49], [6.91, 8.71, 5.98], [1.47, 2.79, 0.15], [3.27, 9.28, 9.19], [0.01, 6.3, 3.65], [1.09, 9.31, 4.34], [0.53, 8.62, 2.05], [4.14, 2.62, 0.4], [9.96, 3.35, 0.59], [0.89, 10.15, 7.41], [8.66, 4.03, 2.85], [3.92, 10.13, 3.49], [7.32, 2.58, 0.59], [4.31, 4.96, 1.7], [1.67, 3.68, 8.47]], "Ta": [[0.35, 2.28, 1.71], [7.92, 2.04, 9.51], [3.52, 6.69, 1.22], [0.04, 7.11, 0.81], [5.54, 3.75, 0.96], [7.41, 3.7, 4.19], [9.64, 0.71, 4.31]], "Zr": [[1.51, 5.22, 7.07], [7.12, 6.51, 5.72], [3.68, 7.44, 8.54], [1.7, 2.21, 4.83], [5.11, 9.45, 1.64], [8.01, 0.08, 1.58], [10.76, 3.8, 9.47], [1.68, 5.42, 3.73], [9.95, 0.42, 7.51], [5.95, 1.48, 7.05], [5.04, 1.4, 3.79], [1.99, 9.97, 2.58], [2.84, 10.78, 7.6], [10.05, 8.09, 3.71], [5.1, 9.06, 5.07], [6.9, 5.7, 8.99], [1.33, 8.39, 6.14], [7.22, 7.03, 2.22]]}}, "density": {"method": "The volume that VASP's r²SCAN+rVV10 gave after the learned potential's quench.", "known_error": "It was 4% from the measured density (root mean square) in 45 oxide glasses and dense films.", "g_per_cm3": 6.08}, "thermal_conductivity": {"method": "Calculated by the harmonic theory of Allen and Feldman, in r²SCAN+rVV10 without spin, by our plane-wave PAW DFT code. That relaxed the cell's atoms again at its volume, to 0.003 eV/Å, and found its force constants by perturbation theory, at 500 eV and Γ. They were interpolated to 4×4×4 wavevectors, with the long-ranged forces of the Born charges. A mode's diffusivity sums its couplings to the others by the heat flux, and we gave that sum's delta function a Gaussian's standard deviation of 1.2 meV, which is four spacings of the lower half of the modes. The modes have Bose–Einstein statistics, and the structure is frozen at every temperature. Anharmonicity, the long free paths of sound waves, any electrons' heat and a film's interfaces are left out.", "known_error": "It usually reads low, and it failed its check on films. For about 55 bulk oxide glasses at room temperature, it gave a median 0.8 of the measured value, and 0.65 to 1.1 for eight in ten. About a quarter of those were measured as diffusivities, which we multiplied by our own heat capacities. For 19 oxide and nitride films the median was 0.8 too, but that range was 0.5 to 1.6, and it predicted the changes between one laboratory's films no better than assuming none. In–Zn and In–Ga–Zn oxides read 0.45 to 0.75, and no oxide of Hf or Zr could be checked. Other temperatures are nearly unchecked, and the cold values can be much lower still, as Si₃N₄'s was at 100 K.", "at_300_k_w_per_m_k": 0.921, "along_x_y_and_z_at_300_k_w_per_m_k": [0.957, 0.906, 0.9], "by_temperature_w_per_m_k": {"100 K": 0.431, "150 K": 0.615, "200 K": 0.751, "250 K": 0.85, "300 K": 0.921, "400 K": 1.01, "500 K": 1.06, "600 K": 1.09}}, "dielectric_response": {"method": "Perturbation theory in r²SCAN+rVV10 by our DFT code, on a shifted 2×2×2 mesh, with the ions' part from the harmonic modes at Γ. One soft mode can dominate that part in a cell.", "known_error": "These weren't themselves checked against measurements. In 356 oxide cells both constants were a median 2% above those of a method in VASP, whose static constant erred by about 25% against measured oxides. That one was 1.6 to 1.8 times too high for five of nine films with much La or Zr, and only 0.4 to 0.6 of the four highest measured constants, those of Nb₂O₅, SrTa₂O₆, LaLuO₃ and a bismuth borate.", "electronic_dielectric_constant": 4.24, "static_dielectric_constant": 20.1, "mean_born_charges_e": {"Al": 3.02, "Lu": 3.88, "O": -2.43, "Ta": 5.8, "Zr": 5.14}}, "run_times": ["r²SCAN+rVV10 relaxation, perturbation theory with a field and Allen–Feldman sums in our DFT code (101 atoms): 633 s on 16 vCPUs (AMD EPYC)."]}